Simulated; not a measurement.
{"formula": "Ta4NbRu", "space_group": "Cmmm", "property": "electric field gradients and quadrupole couplings", "method": {"name": "r²SCAN", "program": "dft", "known_error": "In our tests on 74 crystals, 83 quadrupole couplings of various elements lay typically 10% from the measured ones, and within 25% four times in five, though small ones can be far off."}, "notes": ["The gradients are for atoms at rest. Vzz is the tensor's principal value of largest size. A coupling is the size of eQVzz/h, for the isotope's tabulated quadrupole moment Q (Stone, IAEA, INDC(NDS)-0833, 2021). A site's number counts its element's sites in the structure's order.", "Spin–orbit coupling is left out, which can move the gradients at and beside Ta. In our tests it moved some heavy elements' by next to nothing, and Bi's in Bi₂Se₃ by over half."], "caution": "Some of these results are doubtful; see the notes after them.", "values": {"sites": {"Ta1": {"Vzz_1e21_V_per_m2": 4.67, "asymmetry": 0.07, "isotope": "181Ta", "quadrupole_coupling_size_MHz": 358, "highest_NQR_line_MHz": 76.6}, "Ta2": {"Vzz_1e21_V_per_m2": -6.3, "asymmetry": 0.72, "isotope": "181Ta", "quadrupole_coupling_size_MHz": 483, "highest_NQR_line_MHz": 97.8}, "Nb": {"Vzz_1e21_V_per_m2": -3.85, "asymmetry": 0.02, "Vzz_axis": "along b", "isotope": "93Nb", "quadrupole_coupling_size_MHz": 29.8, "highest_NQR_line_MHz": 4.96}, "Ru": {"Vzz_1e21_V_per_m2": 4.79, "asymmetry": 0.43, "isotope": "101Ru", "quadrupole_coupling_size_MHz": 53.2, "highest_NQR_line_MHz": 15.4}}}, "structure": {"cell": {"a": 4.564, "b": 9.843, "c": 4.557}, "sites": [["Ta", "4i", 0, 0.3379, 0], ["Ta", "4j", 0, 0.1602, 0.5], ["Nb", "2a", 0, 0, 0], ["Ru", "2c", 0.5, 0, 0.5]], "relaxed_in": "r²SCAN", "starting_structure": "a guess, made by putting other elements into another crystal's structure, and relaxing or resizing it with learned potentials"}, "ground_state": {"method": "r²SCAN", "program": "dft", "energy_above_hull_meV_per_atom": 0, "magnetic_order": "none"}, "notes_on_the_results": {"notes": ["By Löwdin's projections, Nb's d orbitals hold 4.62 electrons, and dxy + dx²−y² − (dxz + dyz)/2 − dz² is +0.03, with z along the axis of Vzz. These counts move charge from anions to cations, so they compare only between sites with like neighbours, and to about 0.03 electron. A positive imbalance makes Vzz more positive, but uneven p orbitals, which aren't counted, often outweigh it.", "At Ta1, Ta2 and Ru, a coarser mesh of k-points may change the gradient by up to a quarter, or by 0.04 × 10²¹ V/m² where it is small.", "The remaining notes are on the crystal's structure and ground state.", "Learned potentials relaxed some other structures of this formula and put them higher, and DFT didn't calculate them, so one may still be lower."]}, "run_times": {"this_property": ["r²SCAN single point with electric field gradients (6 atoms, 3,744 k-points): 16 s on 16 vCPUs (AMD EPYC).", "r²SCAN single point with electric field gradients (6 atoms, 1,792 k-points): 26 s on 4 vCPUs (AMD EPYC).", "r²SCAN single point (6 atoms, 896 k-points): 22 s on 4 vCPUs (AMD EPYC).", "Together these used 7.5 vCPU-minutes."]}}